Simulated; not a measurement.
{"formula": "BeZnGe2As4", "space_group": "I-4", "property": "surface energy and band edges", "of": {"face": "(1 0 1)", "terminations": ["As, with Ge at 0.71 Å, As at 1.42 Å and Ge at 1.95 Å beneath it as cut", "Zn, with As at 0.66 Å beneath it as cut"]}, "method": {"name": "r²SCAN on a slab", "program": "dft"}, "notes": ["The cut breaks 5.9 Zn–As (2.43 Å), 2.9 Be–As (2.28 Å) and 2.9 Ge–As (2.45 Å) bonds per nm², for the two new faces together.", "The slab's two sides differ, so its energy and stress are their means, and any pair of numbers is in the order of the terminations.", "The slab is bare and stoichiometric. A learned potential (PET-OMat) chose its cut."], "caution": "Some of these results are doubtful; see the notes after them.", "values": {"mean_surface_energy_J_per_m2": null, "ionisation_energy_eV": null, "electron_affinity_eV": null}, "structure": {"cell": {"a": 5.53, "c": 11.049}, "sites": [["Be", "2a", 0, 0, 0], ["Zn", "2c", 0, 0.5, 0.25], ["Ge", "2b", 0, 0, 0.5], ["Ge", "2d", 0, 0.5, 0.75], ["As", "8g", 0.2363, 0.2369, 0.12]], "relaxed_in": "r²SCAN", "starting_structure": "a calculated one from the Open Quantum Materials Database", "slab": {"atoms": 40, "thickness_A": 24.7, "surface_cell": {"a": 5.53, "b": 6.77, "gamma": 114.1}}}, "ground_state": {"method": "r²SCAN", "program": "dft", "energy_above_hull_meV_per_atom": 9, "magnetic_order": "none"}, "notes_on_the_results": {"notes": ["As cut, the slab has an electric field inside, from a polar cut or from charge that passes between its sides, and it wasn't relaxed. Another termination of this face needn't have one. Such a field tilts a slab's levels, and makes its energy depend on its thickness. So its figures are unreliable, and none is given as a value.", "The remaining notes are on the crystal's structure and ground state.", "At its size, the gap in r²SCAN is typically 20 to 40% too narrow, by our tests, and can be under half the real one."], "on_the_method": {"known_error": "None applies, since it gives no value."}}, "run_times": {"this_property": ["The learned potential PET-OMat, first guess at the structure, which DFT may not use (8 atoms): 6 s on 4 vCPUs (AMD EPYC).", "The learned potential PET-OMat, screening and relaxations of candidate slabs, 4 runs (at most 128 atoms): from 51 s (1 face) to 5.9 min (14 faces) on 16 vCPUs (AMD EPYC), summing to 8.8 min.", "r²SCAN single point, 28 runs: from 18 s (16 atoms, 126 k-points) to 6.5 min (80 atoms, 48 k-points, cell with vacuum) on 16 vCPUs (AMD EPYC), summing to 41 min.", "r²SCAN single point, 7 runs: from 13 s (8 atoms, 63 k-points) to 33 s (24 atoms, 9 k-points, cell with vacuum) on 4 vCPUs (AMD EPYC), summing to 2.3 min.", "r²SCAN relaxation in a fixed cell, 9 runs (cell with vacuum): from 25 s (24 atoms, 9 k-points, 6 steps) to 8.7 min (80 atoms, 24 k-points, 8 steps) on 16 vCPUs (AMD EPYC), summing to 19 min.", "r²SCAN single point with band energies, 3 runs (cell with vacuum): from 2.2 min (40 atoms, 25 k-points, bands at 20 k-points) to 3.4 min (64 atoms, 18 k-points, bands at 22 k-points) on 16 vCPUs (AMD EPYC), summing to 8.6 min.", "r²SCAN single point with band energies, 2 runs (8 atoms, bands at 1 k-point): 8 s (4×4×4 k-mesh) and 9 s (5×5×5 k-mesh) on 4 vCPUs (AMD EPYC).", "HSE06 single point with band energies (8 atoms, 5×5×5 k-mesh, bands at 3 k-points): 41 s on 16 vCPUs (AMD EPYC).", "HSE06 single point, 4 runs (cell with vacuum): from 9.8 min (24 atoms, 9 k-points) to 44 min (48 atoms, 6 k-points) on 16 vCPUs (AMD EPYC), summing to 2.1 h.", "Together these used 55 vCPU-hours.", "These runs were for 6 cuts of its faces together."]}}